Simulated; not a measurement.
{"formula": "GeSiS4", "space_group": "I-4", "property": "surface energy and band edges", "of": {"face": "(0 0 1)", "termination": "half a plane of Ge, with 2 S at 1.14 Å beneath it as cut"}, "method": {"name": "r²SCAN on a slab, with HSE06 for the band edges that are marked so", "program": "dft", "known_error": "In our tests on ten faces, ionisation energies were on average 0.4 eV off in HSE06 and 0.8 in r²SCAN, and up to 1.1 and 1.7 too low (MgO), and seven faces' affinities 0.3 and 0.4 eV off on average, and up to 0.9 and 1.2; the surface energy is untested."}, "notes": ["The band edges are the crystal's own, and leave out the face's states in the gap.", "The cut leaves half of one plane on each side, and a face that ends in a whole plane can have very different values.", "The cut breaks 6.3 Ge–S (2.23 Å) bonds per nm², for the two new faces together.", "The slab is bare and stoichiometric. A learned potential (PET-OMat) chose its cut and starting positions, from which r²SCAN relaxed it, with its middle held. A reconstruction may have been missed.", "The remaining notes are on the crystal's structure and ground state.", "The gap in r²SCAN is typically 20 to 30% too narrow, by our tests."], "caution": "Some of these results are doubtful; see the notes after them.", "values": {"surface_energy_J_per_m2": 0.62, "ionisation_energy_eV": 6.97, "electron_affinity_eV": 4.17, "ionisation_energy_hse06_eV": 7.42, "electron_affinity_hse06_eV": 3.85, "gap_at_face_eV": 2.2, "filled_surface_states_above_valence_top_eV": 0.6, "tensile_surface_stress_averaged_over_directions_N_per_m": 0.7, "outer_atoms_move_out_from_slab_middle_A": {"Ge": -0.8}}, "structure": {"cell": {"a": 5.616, "c": 8.853}, "sites": [["Ge", "2a", 0, 0, 0], ["Si", "2c", 0, 0.5, 0.25], ["S", "8g", 0.223, 0.2591, 0.1288]], "relaxed_in": "r²SCAN", "starting_structure": "a calculated one from the Alexandria database", "slab": {"atoms": 72, "thickness_A": 26.6, "surface_cell": {"a": 7.94, "b": 7.94, "gamma": 90.0}}}, "ground_state": {"method": "r²SCAN", "program": "dft", "energy_above_hull_meV_per_atom": 9, "magnetic_order": "none"}, "notes_on_the_results": {"notes": ["Relaxing forms new S–S bonds of 2.10 Å.", "It moves Ge atoms by up to 1.6 Å, so the values are of a face that has rearranged, and may no longer end as it was cut."]}, "run_times": {"this_property": ["The learned potential PET-OMat, first guess at the structure, which DFT may not use (6 atoms): 8 s on 4 vCPUs (AMD EPYC).", "The learned potential PET-OMat, screening and relaxations of candidate slabs, 3 runs (at most 128 atoms): from 57 s (1 face) to 3.3 min (13 faces) on 16 vCPUs, summing to 5.4 min.", "r²SCAN single point, 17 runs: from 11 s (48 atoms, 4 k-points, cell with vacuum) to 2.9 min (60 atoms, 60 k-points, cell with vacuum) on 16 vCPUs (AMD EPYC), summing to 13 min.", "r²SCAN single point, 8 runs: from 7 s (6 atoms, 112 k-points) to 50 s (48 atoms, 9 k-points, cell with vacuum) on 4 vCPUs, summing to 2.8 min.", "r²SCAN relaxation in a fixed cell, 2 runs (cell with vacuum): 56 s (24 atoms, 9 k-points, 9 steps) and 2.6 min (48 atoms, 6 k-points, 7 steps) on 4 vCPUs (Intel Xeon).", "r²SCAN relaxation in a fixed cell, 6 runs (cell with vacuum): from 26 s (36 atoms, 9 k-points, 4 steps) to 75 s (72 atoms, 9 k-points, 8 steps) on 16 vCPUs (AMD EPYC), summing to 4.9 min.", "r²SCAN single point with band energies, 4 runs (cell with vacuum): from 61 s (36 atoms, 16 k-points, bands at 38 k-points) to 92 s (60 atoms, 15 k-points, bands at 22 k-points) on 16 vCPUs (AMD EPYC), summing to 5.3 min.", "r²SCAN single point with band energies (6 atoms, 4×4×4 k-mesh, bands at 1 k-point): 5 s on 4 vCPUs (AMD EPYC).", "HSE06 single point with band energies (6 atoms, 4×4×4 k-mesh, bands at 2 k-points): 12 s on 16 vCPUs (Intel Xeon).", "HSE06 single point, 4 runs (cell with vacuum): from 3.6 min (24 atoms, 9 k-points) to 17 min (48 atoms, 4 k-points) on 16 vCPUs (AMD EPYC), summing to 32 min.", "Together these used 17 vCPU-hours.", "These runs were for 5 cuts of its faces together."]}}